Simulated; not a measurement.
{"formula": "ZnGeAsP", "space_group": "Cc", "property": "self-trapping of a carrier as a small polaron", "of": {"carrier": "hole"}, "method": {"name": "r²SCAN supercell at one k-point, searched from several distortions in PBEsol, with the carrier's self-interaction avoided by taking its energy from an orbital of the distorted, neutral cell and its forces from a run with a twentieth of it", "program": "VASP 6.6.1, with our DFT code for the permittivities", "known_error": "In 34 cases in oxides and halides, of which only three were free holes, it agreed with measurement on whether a carrier traps itself."}, "notes": ["A starting distortion around a single atom was calculated for As and P, and for no other element. The valence-band top is mixed with Zn's 3d levels, which r²SCAN puts too high. That favours a free hole, so a hole that would trap itself may have been missed.", "The remaining notes are on the crystal's structure and ground state.", "The gap in r²SCAN is typically 20 to 30% too narrow, by our tests."], "values": {"trapping_energy_eV": 0.0}, "structure": {"cell": {"a": 7.87, "b": 7.863, "c": 6.72, "beta": 125.5}, "sites": [["Zn", "4a", 0, 0.1345, 0], ["Ge", "4a", 0.0136, 0.3798, 0.5001], ["As", "4a", 0.1341, 0.1245, 0.7501], ["P", "4a", 0.1317, 0.3781, 0.2505]], "relaxed_in": "r²SCAN", "starting_structure": "a calculated one from the Open Quantum Materials Database"}, "ground_state": {"method": "r²SCAN", "program": "our DFT code", "energy_above_hull_meV_per_atom": 3, "magnetic_order": "none"}, "notes_on_the_results": {"notes": ["The supercell has 48 atoms, and its images lie 10.3 Å apart. In that cell, at one mean-value k-point, away from Γ, VASP relaxed two starting distortions with PBEsol, in which none bound the hole, and then the likeliest of them with r²SCAN. In r²SCAN, at that k-point, the undistorted cell's highest filled orbital is 44% on As, 25% on P, 18% on Zn and 13% on Ge, counting only what lies within spheres about the atoms.", "No self-trapped hole was found. From the likeliest starting structure it spread too far to count as localised in both functionals, even when the forces that it exerts on the atoms were artificially increased. So the trapping energy is given as 0. A large polaron, wider than the cell, isn't ruled out."]}, "run_times": {"this_property": ["Our DFT code, r²SCAN single point (8 atoms, 60 k-points): 8 s on 4 vCPUs (AMD EPYC).", "Our DFT code, r²SCAN DFPT Γ-point phonons, permittivity and Born charges with their ground state (8 atoms, 128 k-points, 432-point k-mesh for the density and further k-points of its own for the field's response): 1.7 min on 16 vCPUs (AMD EPYC)."]}}